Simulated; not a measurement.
{"formula": "Pr2SiO4(CN2)", "space_group": "P-1", "property": "electric field gradients and quadrupole couplings", "method": {"name": "r²SCAN", "program": "our DFT code", "known_error": "In our tests on 74 crystals, 83 quadrupole couplings of various elements lay typically 10% from the measured ones, and within 25% four times in five, though small ones can be far off."}, "notes": ["The gradients are for atoms at rest. Vzz is the tensor's principal value of largest size. A coupling is the size of eQVzz/h, for the isotope's tabulated quadrupole moment Q (Stone, IAEA, INDC(NDS)-0833, 2021). A site's number counts its element's sites in the structure's order.", "Any hyperfine field from the 4f moments of Pr is left out.", "The remaining notes are on the crystal's structure and ground state.", "Pr is calculated as trivalent, with its 4f electrons held in the core, so their moment and levels are left out. Its PAW file is pslibrary's, regenerated with an added f projector that was set by agreement with VASP.", "Pr's filled 4f level can really lie above the anions' bands, and narrow the gap greatly.", "The gap in r²SCAN is usually too narrow, unless a real 4f level lies inside it."], "values": {"sites": {"Pr1": {"Vzz_1e21_V_per_m2": null}, "Pr2": {"Vzz_1e21_V_per_m2": null}, "Si": {"Vzz_1e21_V_per_m2": -2.79, "asymmetry": 0.41}, "C": {"Vzz_1e21_V_per_m2": -4.19, "asymmetry": 0.08}, "O1": {"Vzz_1e21_V_per_m2": 3.22, "asymmetry": 0.46, "isotope": "17O", "quadrupole_coupling_size_MHz": 1.99, "highest_NQR_line_MHz": 0.576}, "O2": {"Vzz_1e21_V_per_m2": 2.5, "asymmetry": 0.38, "isotope": "17O", "quadrupole_coupling_size_MHz": 1.55, "highest_NQR_line_MHz": 0.452}, "O3": {"Vzz_1e21_V_per_m2": 3.4, "asymmetry": 0.24, "isotope": "17O", "quadrupole_coupling_size_MHz": 2.1, "highest_NQR_line_MHz": 0.624}, "O4": {"Vzz_1e21_V_per_m2": 4.29, "asymmetry": 0.35, "isotope": "17O", "quadrupole_coupling_size_MHz": 2.65, "highest_NQR_line_MHz": 0.778}, "N1": {"Vzz_1e21_V_per_m2": -1.04, "asymmetry": 0.74, "Vzz_axis": "at 84° to its shortest bond (to C)", "isotope": "14N", "quadrupole_coupling_size_MHz": 0.516, "highest_NQR_line_MHz": 0.482}, "N2": {"Vzz_1e21_V_per_m2": 1.4, "asymmetry": 0.47, "Vzz_axis": "towards a neighbouring C", "isotope": "14N", "quadrupole_coupling_size_MHz": 0.693, "highest_NQR_line_MHz": 0.602}}}, "structure": {"cell": {"a": 6.485, "b": 6.746, "c": 6.784, "alpha": 86.23, "beta": 72.9, "gamma": 74.18}, "sites": [["Pr", "2i", 0.0455, 0.1786, 0.2149], ["Pr", "2i", 0.4362, 0.2637, 0.6696], ["Si", "2i", 0.457, 0.7988, 0.8126], ["C", "2i", 0.0637, 0.6786, 0.3052], ["O", "2i", 0.2252, 0.9836, 0.8852], ["O", "2i", 0.3632, 0.1111, 0.372], ["O", "2i", 0.3866, 0.6333, 0.697], ["O", "2i", 0.4116, 0.2728, 0.0182], ["N", "2i", 0.0217, 0.4334, 0.76], ["N", "2i", 0.1407, 0.7979, 0.3735]], "relaxed_in": "r²SCAN", "starting_structure": "a calculated one from the Materials Project"}, "ground_state": {"method": "r²SCAN", "program": "our DFT code", "energy_above_hull_meV_per_atom": 0, "magnetic_order_without_4f_moments": "none"}, "notes_on_the_results": {"notes": ["In 10²¹ V/m², Vzz comes out as +11.1 (asymmetry 0.38) at Pr1 and −8.54 (asymmetry 0.77) at Pr2. That isn't given as a value, since the 4f electrons are frozen as a round shell, which leaves out their own gradient.", "By Löwdin's projections, N1's p orbital along the axis of Vzz holds 1.39 electrons, and the two across it 1.36 each on average; N2's p orbital along the axis of Vzz holds 1.33 electrons, and the two across it 1.40 each on average. These counts move charge from anions to cations, so they compare only between sites with like neighbours, and to about 0.03 electron. In our tests an imbalance of under 0.2 electron followed the gradient poorly."]}, "run_times": {"this_property": ["Our DFT code, r²SCAN single point with electric field gradients (20 atoms, 150 k-points): 12 s on 16 vCPUs (AMD EPYC).", "Our DFT code, r²SCAN single point (20 atoms, 150 k-points): 18 s on 16 vCPUs (AMD EPYC).", "Together these used 8.0 vCPU-minutes."]}}